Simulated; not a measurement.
{"formula": "CuMnInTe3", "space_group": "Cm", "property": "Bader charges", "method": {"name": "r²SCAN+rVV10, with Bader's analysis of the density", "program": "our DFT code", "known_error": "In our tests on over 100 crystals, our DFT code's and VASP's mean charges of an element differed by 0.01 e in the median, and by about 0.3 e at most, in perchlorates, where our DFT code's match a calculation with all the electrons."}, "notes": ["Sites are numbered by element in the order of the structure's list, and are given only where an element's atoms differ by 0.05 e or more.", "A Bader charge is not an oxidation state: in a salt it's usually smaller, and in an alloy it also counts how the atoms share the space.", "Our own script averages the atoms' charges, and gives any maximum of the density on a bond between two like atoms of a non-metal or metalloid to those atoms.", "The values leave out spin–orbit coupling.", "The remaining notes are on the crystal's structure and ground state.", "Without a U, the gap in r²SCAN+rVV10 of a compound with moments on an open d shell can be several times too narrow.", "r²SCAN+rVV10 can choose the wrong magnetic order, or give one to a crystal that really has none."], "values": {"mean_charges_e": {"Cu": 0.22, "Mn": 0.94, "In": 0.81, "Te": -0.66}, "charges_of_unlike_sites_e": {"Te1": -0.64, "Te2": -0.6, "Te3": -0.73}, "mean_basin_volumes_Å3": {"Cu": 17.2, "Mn": 17.2, "In": 24.4, "Te": 40.6}}, "structure": {"cell": {"a": 14.604, "b": 4.397, "c": 6.221, "beta": 115.18}, "sites": [["Cu", "2a", 0, 0, 0], ["Mn", "2a", 0.3388, 0, 0.3271], ["In", "2a", 0.6647, 0, 0.6404], ["Te", "2a", 0.161, 0, 0.924], ["Te", "2a", 0.4959, 0, 0.2074], ["Te", "2a", 0.8464, 0, 0.5891]], "relaxed_in": "r²SCAN+rVV10", "starting_structure": "a calculated one from the Materials Project"}, "ground_state": {"method": "r²SCAN+rVV10", "program": "our DFT code", "energy_above_hull_meV_per_atom": 24, "magnetic_order": "antiferromagnetic"}, "run_times": {"this_property": ["Our DFT code, r²SCAN+rVV10 single point with Bader charges (12 atoms, 120 k-points, spin-polarised): 63 s on 16 vCPUs (AMD EPYC)."]}}